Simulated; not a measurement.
{"formula": "Nd2MgFeO6", "space_group": "P2_1/c", "property": "effective masses", "method": {"name": "r²SCAN+U without spin–orbit coupling or phonons, as the bare bands' conductivity masses, averaged over each edge's carriers at 300 K", "program": "Our DFT code and BoltzTraP2 26.3.1"}, "notes": ["A carrier's mass is the harmonic mean over directions.", "The distance to the next band is the least at one k-point, among the states within 0.1 eV of the edge.", "The masses are averaged over magnetic domains.", "Real 4f levels, which are left out, can lie within the gap, and then take the place of a band edge.", "The moments are held in their order, which a real crystal may have lost at 300 K. Another order, even of nearly the same energy, can halve or double a heavy mass.", "These masses can depend strongly on the U, and with the same U two codes differed by a quarter in one of our tests. Real carriers in such a crystal may hop as small polarons, which are left out.", "The remaining notes are on the crystal's structure and ground state.", "Nd is calculated as trivalent, with its 4f electrons held in the core, so their moment and levels are left out. Its PAW file is pslibrary's, regenerated with an added f projector that was set by agreement with VASP.", "In our tests on oxides, the gap in r²SCAN with a U missed measured ones by 0.5 eV on average, and was about as often too wide as too narrow.", "r²SCAN+U can choose the wrong magnetic order, or give one to a crystal that really has none."], "caution": "Some of these results are doubtful; see the notes after them.", "values": {"electron_mass_mₑ": 10, "electron_masses_by_direction_mₑ": {"at 15° from c": 8.1, "along b": 9.6, "at 15° from the normal to the bc plane": 14}, "electron_density_of_states_mass_mₑ": 7.5, "effective_density_of_conduction_states_at_300_K_per_cm3": 5.1e+20, "distance_to_the_next_conduction_band_of_its_spin_eV": 0.0, "hole_mass_mₑ": 17, "hole_masses_by_direction_mₑ": {"along b": 12, "at 3° from a": 15, "at 3° from the normal to the ab plane": 40}, "hole_density_of_states_mass_mₑ": 16, "effective_density_of_valence_states_at_300_K_per_cm3": 1.7e+21, "distance_to_the_next_valence_band_of_its_spin_eV": 0.0}, "structure": {"cell": {"a": 5.434, "b": 5.699, "c": 9.334, "beta": 125.35}, "sites": [["Nd", "4e", 0.2359, 0.0602, 0.7512], ["Mg", "2a", 0, 0, 0], ["Fe", "2d", 0.5, 0, 0.5], ["O", "4e", 0.1766, 0.1922, 0.4585], ["O", "4e", 0.2461, 0.701, 0.4523], ["O", "4e", 0.3467, 0.0199, 0.2631]], "relaxed_in": "r²SCAN+U (U = 2.5 eV on Fe)", "starting_structure": "a calculated one from the Open Quantum Materials Database"}, "ground_state": {"method": "r²SCAN+U", "program": "our DFT code", "energy_above_hull_meV_per_atom": 21, "magnetic_order_without_4f_moments": "antiferromagnetic"}, "notes_on_the_results": {"notes": ["The gap of these bands, 0.83 eV, is well under HSE06's, 1.98, but HSE06 can overstate the gaps of such compounds, so either may be the nearer.", "The magnetic cell is twice as large as the crystal's primitive cell. That folds the bands, so the next band can be the same one, brought from another wavevector."], "on_the_method": {"known_error": "We have no test on magnets or on bands as narrow as its electrons' and holes', whose masses depend strongly on the functional and the U, and whose real carriers often hop as small polarons."}}, "run_times": {"this_property": ["Our DFT code, r²SCAN+U single point with band energies, 6 runs (40 atoms, 96 k-points, spin-polarised): from 43 s (bands at 1 k-point) to 6.4 min (bands at 320 k-points) on 16 vCPUs (Intel Xeon), summing to 19 min.", "BoltzTraP2, band interpolation and Boltzmann transport (40 atoms, 8 bands, 364 irreducible k-points): 5 s on 4 vCPUs (AMD EPYC).", "Together these used 5.0 vCPU-hours."]}}